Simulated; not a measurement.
{"formula": "ScIr2SiB", "space_group": "I4mm", "property": "band gap", "method": {"name": "HSE06, without phonons or spin–orbit coupling", "program": "dft", "known_error": "In our tests HSE06 closed several narrow gaps, of up to 0.3 eV, and an optical one of 0.75 eV. A zero can also be false where the real crystal has a lower symmetry."}, "values": {"band_gap_eV": 0.0, "band_gap_with_spin_orbit_eV": null}, "structure": {"cell": {"a": 3.92, "c": 8.976}, "sites": [["Sc", "2a", 0, 0, 0], ["Ir", "4b", 0, 0.5, 0.2396], ["Si", "2a", 0, 0, 0.3898], ["B", "2a", 0, 0, 0.6257]], "relaxed_in": "r²SCAN", "starting_structure": "a calculated one from the Open Quantum Materials Database"}, "ground_state": {"method": "r²SCAN", "program": "dft", "energy_above_hull_meV_per_atom": 34, "band_gap_eV": 0.0, "band_gap_with_spin_orbit_eV": 0.0, "magnetic_order": "none"}, "notes_on_the_results": {"notes": ["HSE06 with spin–orbit coupling wasn't run, since so plain a metal would have no gap with it either."]}, "run_times": {"this_property": ["HSE06 single point with band energies (5 atoms, 243 k-points, bands at 8 k-points): 14 s on 16 vCPUs (AMD EPYC)."]}}